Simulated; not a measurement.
{"formula": "Fe3O4", "space_group": "Fd-3m", "property": "relaxed structure and ground state", "method": {"name": "r²SCAN+D4", "program": "dft", "in_general": "The crystal is relaxed with density functional theory in a plane-wave PAW code, using r²SCAN+D4, with spin. That is r²SCAN, a meta-GGA functional, with the D4 correction for dispersion forces. DFT starts from a learned potential's guess (PET-MAD or PET-OMat) where that lies near the starting structure, and from the starting structure too where the guess goes far. A few collinear magnetic orders are tried wherever a moment survives, and the relaxation keeps the starting symmetry unless such an order lowers it. All this is at 0 K, for perfectly ordered crystals, without zero-point energy, spin–orbit coupling or a Hubbard U. D4 adds an attraction between pairs of atoms, whose strength goes by their elements, their numbers of neighbours and their estimated charges, and a term for triples. For many elements the pairs' strength can change abruptly with the number of neighbours, which put steps of up to 40 meV per atom in the energies of their measured crystals as we scaled the cells. Such steps turned up with Be, Na, Mg, K, Ca, Cr, Mn, Fe, Co, Ni, Rb, Sr, Tc, Ru, Pd, In, Sn, Cs, Ba, Eu, Re, Os, Tl and Pb, though seldom with some of them. Smaller ones, of up to about 7 meV per atom, also turned up with some of the other elements, most often Mo and W.", "caveats": ["The ground state's runs didn't search the filling of the open d or f shell, so a state of lower energy, perhaps with a gap, may have been missed."]}, "notes": ["The dispersion term of r²SCAN+D4 can change abruptly with an atom's number of neighbours. As we scaled measured crystals' cells, this put steps of up to 39 meV per atom in the energies of some with Fe. We didn't check this crystal or its elements' references for such a step. One could make its cell and energy wrong."], "values": {"volume_Å3_per_atom": 10.55, "density_g_per_cm3": 5.2, "formation_energy_eV_per_atom": -1.694, "band_gap_eV": 0.0, "magnetic_order": "ferrimagnetic", "net_spin_moment_μB_per_formula_unit": 4.0, "largest_atomic_spin_moment_μB": 3.63}, "structure": {"origin_choice": 2, "cell": {"a": 8.392}, "sites": [["Fe", "8a", 0.125, 0.125, 0.125], ["Fe", "16d", 0.5, 0.5, 0.5], ["O", "32e", 0.2543, 0.2543, 0.2543]], "relaxed_in": "r²SCAN+D4", "starting_structure": "a measured one from the Crystallography Open Database", "before_relaxation": {"space_group": "Fd-3m", "origin_choice": 2, "cell": {"a": 8.395}, "sites": [["Fe", "8a", 0.125, 0.125, 0.125], ["Fe", "16d", 0.5, 0.5, 0.5], ["O", "32e", 0.2546, 0.2546, 0.2546]]}}, "measured": ["Measured at 293 K: a = 8.395 Å (Gatta et al., Physics and Chemistry of Minerals, 2007; COD 9010939). The relaxed volume is 0.1% smaller. In the measured cell, the relaxed fractional coordinates put every atom within 0.01 Å of its measured place."], "notes_on_the_results": {"notes": ["Relaxed Fe₃O₄: space group Fd-3m, 14 atoms in the primitive cell, 10.55 Å³ per atom, 5.20 g/cm³", "Neighbours: Fe1 has 4 O at 1.88 Å [FeO₄ tetrahedron]. Fe2 has 6 O at 2.06 Å [FeO₆ octahedron]. O has 4 Fe (1 at 1.88 and 3 at 2.06 Å). The shortest Fe–Fe distance is 2.97 Å.", "Formation energy: −1.694 eV per atom, from ferromagnetic bcc Fe (space group Im-3m) and O₂ molecules.", "Magnetism: ferrimagnetic, with a net moment of 4.00 μB per formula unit (μ₀M = 0.631 T). Spins are parallel out to 2.97 Å, and opposed in all of the Fe1–Fe2 pairs at 3.48 Å and in none of the Fe1–Fe1 pairs at 3.63 Å. The moments within atomic spheres, whose radii are about 0.4 of each atom's shortest bond and so grow with it, are Fe1 −3.56, Fe2 3.63, O 0.07 μB.", "This is the lowest state found from 11 collinear starts. On the structure relaxed from parallel spins, rougher runs with fewer k-points give the states these energies in meV per Fe, by the share of pairs that are opposed: this order (none of Fe2–Fe2 at 2.98 Å and all of Fe1–Fe2 at 3.50 Å), −222; half of Fe2–Fe2 at 2.98 Å and 3/4 of Fe1–Fe2 at 3.50 Å, −139; none of Fe2–Fe2 at 2.98 Å and half of Fe1–Fe2 at 3.50 Å, −125; parallel, 0. With each relaxed and with the full k-points, this state lies 242 meV per Fe below parallel spins. The list leaves out further states, from −101 up.", "Band gap (r²SCAN+D4): none, so it is a metal. The density of states at the Fermi level, averaged over about 0.1 eV, is 0.48 per eV per atom. Its spin polarisation is 100%, in favour of the minority spin. It is a half-metal: the majority spin has a gap of 1.63 eV, with the Fermi level 1.28 eV above the gap's lower edge."]}, "run_times": {"this_calculation": ["r²SCAN+D4 single point, 14 runs: from 5 s (14 atoms, 5×5×5 k-mesh, light settings) to 76 s (14 atoms, 9×9×9 k-mesh, spin-polarised) on 4 vCPUs, summing to 8.4 min.", "r²SCAN+D4 single point (28 atoms, 64 k-points, spin-polarised, light settings): 31 s on 16 vCPUs (AMD EPYC).", "r²SCAN+D4 relaxation, 2 runs (14 atoms, 7×7×7 k-mesh, spin-polarised): 22 s (6 steps) and 79 s (17 steps) on 16 vCPUs (AMD EPYC).", "r²SCAN+D4 single point with band energies (14 atoms, 9×9×9 k-mesh, bands at 68 k-points, spin-polarised): 23 s on 16 vCPUs (Intel Xeon).", "r²SCAN+D4 single point with band energies (14 atoms, 9×9×9 k-mesh, bands at 2 k-points, spin-polarised): 70 s on 4 vCPUs (Intel Xeon).", "Together these used 80 vCPU-minutes."]}}